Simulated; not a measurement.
{"formula": "FeNi4Pt", "space_group": "Cmmm", "property": "magnetic ground state among collinear orders", "method": {"name": "r²SCAN", "program": "dft", "known_error": "On metals of V to Ni other than oxides and halides in our tests, it told rightly whether a magnet has a net moment or is an antiferromagnet in 82 of 96, made strong magnets' net moments 14% too large on average, and gave moments to 13 of 22 that have no magnetic order. Its competing phases and elements may have used any of our builds. Put on one zero, their energies agreed within 0.13 meV per atom in nine of ten, but about one magnetic run in fifty ended in another state."}, "notes": ["The moments are spins alone, and a site's is that within a sphere whose radius is about 0.4 of its atom's shortest bond.", "A label such as Ni1 counts that element's sites, in the structure's order.", "The values with spin–orbit coupling rest on a further run, with no atom moved and the spins started along c. All the others leave it out.", "Moments that are too large can reverse the polarisation's sign, as they do in iron.", "r²SCAN puts the magnetic metals Cr, Fe and Co too low in energy beside many of their compounds, so one that has been made can seem unstable, most of all where that element is among its competing phases.", "In our tests r²SCAN made most magnetic metals' net moments too large, a few by over half. A weak moment can be several times too large, and even a large one may not be real."], "caution": "Some of these results are doubtful; see the notes after them.", "structure": {"cell": {"a": 3.614, "b": 10.683, "c": 3.634}, "sites": [["Fe", "2a", 0, 0, 0], ["Ni", "4i", 0, 0.3303, 0], ["Ni", "4j", 0, 0.1719, 0.5], ["Pt", "2c", 0.5, 0, 0.5]], "relaxed_in": "r²SCAN", "starting_structure": "a calculated one from the Alexandria database"}, "values": {"magnetic_order": "ferromagnetic", "kind_of_order_is_decided_in_this_method": true, "net_moment_μB_per_formula_unit": 6.65, "magnetisation_T": 1.1, "site_moments_μB": {"Fe": 3.28, "Ni1": 0.86, "Ni2": 0.84, "Pt": 0.4}, "spin_polarisation_at_fermi_level_percent": -53, "with_spin_orbit": {"sizes_of_spin_moments_μB": {"Fe": 3.26, "Ni": 0.83, "Pt": 0.4}, "net_spin_moment_μB_per_formula_unit": 6.55}, "without_it_on_the_same_k_points": {"sizes_of_spin_moments_μB": {"Fe": 3.27, "Ni": 0.84, "Pt": 0.4}, "net_spin_moment_μB_per_formula_unit": 6.59}, "list_of_orders": [{"order": "parallel spins", "energy_meV_per_magnetic_atom": 0}, {"order": "spins opposed in none of the Fe–Fe pairs at 3.61 Å, none at 3.64 Å and half at 5.63 Å", "energy_meV_per_magnetic_atom": 36}, {"order": "spins opposed in none of the Fe–Fe pairs at 3.61 Å, none at 3.64 Å and all at 5.63 Å", "energy_meV_per_magnetic_atom": 72}, {"order": "spins opposed in none of the Fe–Fe pairs at 3.61 Å, all at 3.64 Å and none at 5.63 Å", "energy_meV_per_magnetic_atom": 86}, {"order": "spins opposed in all of the Fe–Fe pairs at 3.61 Å, all at 3.64 Å and half at 5.63 Å", "energy_meV_per_magnetic_atom": 101}]}, "ground_state": {"method": "r²SCAN", "program": "dft", "energy_above_hull_meV_per_atom": 26}, "notes_on_the_results": {"notes": ["By their coarse meshes of k-points, the list's energies can be several meV off.", "The polarisation is averaged over about 0.1 eV, and is negative since it favours the minority spin.", "This is the lowest state found from nine collinear starts. The list's distances and energies, per Fe or Ni atom, are from rougher runs with fewer k-points, on the structure relaxed from parallel spins. With the two compared states relaxed and with the full k-points, the best other state of short period (spins opposed in none of the pairs at 3.61 Å, none at 3.64 Å and all at 5.63 Å) lies 69 meV per Fe or Ni atom higher. An order that turns over less often, as with two layers up and two down, or unevenly, as with one spin in four, lies closer to parallel spins, at +36 meV per Fe or Ni atom in the rougher runs, but isn't counted as the best other state. The list leaves out further states, from +102 up."]}}